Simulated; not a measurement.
{"formula": "MgCd2ZnO4", "space_group": "Imma", "property": "relaxed structure and formation energy", "method": {"name": "r²SCAN", "program": "dft", "known_error": "On oxides and halides in our tests, it missed measured formation enthalpies by 0.07 eV per atom and volumes by 1% on average. Its competing phases and elements may have used any of our builds. Put on one zero, their energies agreed within 0.13 meV per atom in nine of ten, but about one magnetic run in fifty ended in another state."}, "notes": ["A learned potential took the relaxation's first steps, and DFT finished it. No distortion of lower symmetry was looked for, except any that an order of spins or orbitals brings, so the crystal may be unstable against one.", "The hull is built from a list of measured and predicted phases of these elements, in the same method. Most of those were relaxed by a learned potential and then loosely by DFT, which in a few left the potential's cell as it was.", "A label such as Cd1 counts that element's sites, in the structure's order.", "The formation energy is relative to hcp Mg, hcp Cd, hcp Zn and O₂ molecules.", "Our list of phases has no other structure of this formula, so none was compared.", "The gap of an oxide of Zn, Cd, In or tetravalent Sn in r²SCAN is often half the real one."], "values": {"formation_energy_eV_per_atom": -1.704, "energy_above_hull_meV_per_atom": 77, "cohesive_energy_eV_per_atom": 3.79, "band_gap_eV": 0.99, "gap_is_direct": true, "least_direct_gap_eV": 0.99, "density_g_per_cm3": 6.98, "volume_Å3_per_atom": 11.26, "magnetic_order": "none", "dimensions_of_bonding": 3, "is_polar": false, "nearest_neighbours_Å": {"Mg–O": 2.15, "Zn–O": 2.16, "Cd–O": 2.32}, "neighbours": {"Mg": "6 O at 2.15 Å [MgO₆ octahedron, angles 85 to 95°]", "Cd1": "6 O (2 at 2.32 and 4 at 2.33 Å) [CdO₆ octahedron, angles 85 to 95°]", "Cd2": "6 O at 2.34 Å [CdO₆ octahedron, angles 85 to 95°]", "Zn": "6 O (4 at 2.16 and 2 at 2.18 Å) [ZnO₆ octahedron, angles 85 to 95°]", "O1": "2 Mg at 2.15 Å, 1 Zn at 2.18 Å and 3 Cd (1 at 2.32 and 2 at 2.34 Å)", "O2": "1 Mg at 2.15 Å, 2 Zn at 2.16 Å and 3 Cd (2 at 2.33 and 1 at 2.34 Å)"}, "shortest_distances_of_other_pairs_Å": {"Mg–Mg": 3.16, "Cd–Cd": 3.16, "Cd–Zn": 3.16, "Mg–Cd": 3.17, "Mg–Zn": 3.17, "Zn–Zn": 3.17}, "lowest_mixture_of_other_formulas": [{"formula": "CdO", "space_group": "Fm-3m", "share_of_atoms": 0.5, "formation_energy_eV_per_atom": -1.257, "structure_is_from": "the Materials Project"}, {"formula": "MgO", "space_group": "Fm-3m", "share_of_atoms": 0.25, "formation_energy_eV_per_atom": -2.973, "structure_is_from": "the Materials Project"}, {"formula": "ZnO", "space_group": "P6_3mc", "share_of_atoms": 0.25, "formation_energy_eV_per_atom": -1.636, "structure_is_from": "the Materials Project"}], "energy_above_that_mixture_meV_per_atom": 77}, "structure": {"cell": {"a": 6.327, "b": 6.345, "c": 8.975}, "sites": [["Mg", "4c", 0.25, 0.25, 0.25], ["Cd", "4a", 0, 0, 0], ["Cd", "4d", 0.25, 0.25, 0.75], ["Zn", "4b", 0, 0, 0.5], ["O", "8h", 0, 0.0206, 0.2577], ["O", "8i", 0.2314, 0.25, 0.4894]], "relaxed_in": "r²SCAN", "before_relaxation": {"source": "a calculated one from the Alexandria database", "space_group": "Imma", "cell": {"a": 6.424, "b": 6.44, "c": 9.109}, "sites": [["Mg", "4c", 0.25, 0.25, 0.25], ["Cd", "4a", 0, 0, 0], ["Cd", "4d", 0.25, 0.25, 0.75], ["Zn", "4b", 0, 0, 0.5], ["O", "8h", 0, 0.0217, 0.2576], ["O", "8i", 0.2309, 0.25, 0.4888]]}}, "notes_on_the_results": {"notes": ["Through its 6 O, Mg shares edges with 2 Mg, 6 Cd and 4 Zn, and corners with 6 Cd. Through its 6 O, Cd1 shares edges with 4 Mg, 6 Cd and 2 Zn, and corners with 6 Zn. Through its 6 O, Cd2 shares edges with 2 Mg, 6 Cd and 4 Zn, and corners with 6 Mg. Through its 6 O, Zn shares edges with 4 Mg, 6 Cd and 2 Zn, and corners with 6 Cd.", "No moments survive from a start with parallel spins.", "The band gap is direct, at Γ."]}, "run_times": {"relaxation_and_ground_state": ["The learned potential PET-MAD, first guess at the structure, which DFT may not use (16 atoms): 11 s on 4 vCPUs (Intel Xeon).", "r²SCAN single point, 2 runs (16 atoms): 14 s (72 k-points, spin-polarised) and 14 s (6×6×6 k-mesh) on 4 vCPUs (AMD EPYC).", "r²SCAN relaxation (16 atoms, 5×5×5 k-mesh, 5 steps): 9 s on 16 vCPUs (Intel Xeon).", "r²SCAN single point with band energies (16 atoms, 5×5×5 k-mesh, bands at 102 k-points): 9 s on 16 vCPUs (AMD EPYC).", "r²SCAN single point with band energies (16 atoms, 5×5×5 k-mesh, bands at 14 k-points): 9 s on 4 vCPUs (AMD EPYC).", "Together these used 8.0 vCPU-minutes."]}}